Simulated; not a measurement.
{"formula": "La3Ni2In7", "space_group": "Cmmm", "property": "optical response and colour of a metal", "method": {"name": "r²SCAN", "program": "dft", "known_error": "In our tests on 21 metals, its reflectance near 633 nm missed the measured one by 4 percentage points in the median, but by 19 to 28 in copper, TiN and AuAl₂, and in an earlier test by 38 in VN."}, "notes": ["The spectrum is that of independent particles, without local fields or spin–orbit coupling. The free electrons' damping isn't calculated, but taken as 0.1 eV. The transitions between bands are smeared by 0.1 eV, and their lifetimes, which would smooth peaks and dips, are left out.", "A reflectance is a flat surface's at normal incidence, and the colour is that of its mirror reflection in daylight. They and ε are means over polarisations. The film is free-standing and has that mean ε, and the sunlight is AM1.5G. The sphere is far smaller than the wavelength, and a value for a range is a mean over photon energy.", "r²SCAN misplaces the f levels of La, so the transitions from or to them are unreliable.", "The lowest plasmon is taken as the first energy at which ε₁ rises through zero with an ε₂ under 2, or under 5 if that zero is sharp. The strongest peak of energy loss can lie far higher. Over 8 eV ε₁ often grazes zero, so the plasmon can be many eV wide, and another zero could have counted. Its energy hasn't been tested against measurement."], "structure": {"cell": {"a": 4.637, "b": 27.92, "c": 4.621}, "sites": [["La", "2a", 0, 0, 0], ["La", "4j", 0, 0.3186, 0.5], ["Ni", "4i", 0, 0.1291, 0], ["In", "2c", 0.5, 0, 0.5], ["In", "4i", 0, 0.2198, 0], ["In", "4i", 0, 0.4119, 0], ["In", "4j", 0, 0.0884, 0.5]], "relaxed_in": "r²SCAN", "starting_structure": "a calculated one from the Open Quantum Materials Database"}, "values": {"unscreened_plasma_energy_of_free_electrons_eV": 3.36, "least_unscreened_plasma_energy_over_polarisations_eV": 1.94, "polarisation_of_plasmon_and_onset": "along c", "lowest_plasmon_eV": 11.83, "interband_onset_eV": null, "reflectance_percent": {"450 nm": 51, "550 nm": 53, "633 nm": 53, "650 nm": 53}, "permittivity_at_633_nm": {"ε1": -1.4, "ε2": 17}, "interband_ε2": {"0.5 eV": 49, "0.75 eV": 49, "1 eV": 48, "1.25 eV": 36, "1.5 eV": 20, "2 eV": 17, "3 eV": 10, "5 eV": 8.4}, "plasmonic_quality_−ε1/ε2_at_633_nm": 0.08, "colour_CIELAB": {"L*": 78, "a*": -1, "b*": 2, "C*": 2}, "sunlight_absorbed_by_an_opaque_piece_percent": 41, "daylight_through_a_10_nm_film_percent": 27, "width_of_hyperbolic_range_eV": 0.0, "absorption_of_a_small_sphere_in_water_um2_per_um3": {"400 to 700 nm": 19, "700 to 1350 nm": 5.6}, "mean_interband_ε2_from_800_to_2500_nm": 40}, "ground_state": {"method": "r²SCAN", "program": "dft", "energy_above_hull_meV_per_atom": 21, "magnetic_order": "none"}, "notes_on_the_results": {"notes": ["The free electrons' plasma energy is 3.36 eV (3.9 along a, 1.9 along b and 3.9 along c). The plasmon is given for light polarised along c, where the crystal conducts best. That polarisation's ε₁ first rises through zero at 3.00 eV, but with an ε₂ of 11 that is too damped to count as a plasmon. The lowest zero that is sharp, or has little loss, is the plasmon at 11.83 eV.", "For light polarised along c, the ε₂ of the transitions between bands is already over 1 at 0.3 eV, the lowest energy that is looked at, so no onset is given. A clear window, in which it stays under 1 just above the plasmon, is looked for only where the plasmon lies under 5 eV.", "At 633 nm, by axis, ε is 0.75 + 19i along a, −4.4 + 16i along b and −0.41 + 17i along c. Depending on the polarisation, it reflects 52% along a, 56% along b and 52% along c, a contrast of 4 points.", "The absorption of a small sphere of it in water has no strong, clear peak between 0.5 and 5 eV, but rises to 63 μm² per μm³ by 5 eV. The sphere's plasmon needs ε₁ near −3.5 and a small ε₂.", "From 0.3 eV, the lowest energy that is looked at, to 1.02 eV, ε₁ is negative for one polarisation and positive for another, and that is the widest of several such stretches. But to count as hyperbolic it has to be larger in size than ε₂ in both, and no such range is 0.05 eV wide. Within that stretch it comes nearest at 0.55 eV, where ε is −26 + 50i along a, 32 + 61i along b and −19 + 49i along c."]}, "run_times": {"this_property": ["r²SCAN single point with independent-particle optics (12 atoms, 196 k-points, 213 bands, k·p interpolation between the k-points): 4.3 min on 4 vCPUs (AMD EPYC)."]}}